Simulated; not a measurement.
{"formula": "Nb5Te", "space_group": "Cmmm", "property": "electric field gradients and quadrupole couplings", "method": {"name": "r²SCAN", "program": "dft", "known_error": "In our tests on 74 crystals, 83 quadrupole couplings of various elements lay typically 10% from the measured ones, and within 25% four times in five, though small ones can be far off."}, "notes": ["The gradients are for atoms at rest. Vzz is the tensor's principal value of largest size. A coupling is the size of eQVzz/h, for the isotope's tabulated quadrupole moment Q (Stone, IAEA, INDC(NDS)-0833, 2021). A site's number counts its element's sites in the structure's order.", "Spin–orbit coupling is left out, which can move the gradients at and beside Te. In our tests it moved some heavy elements' by next to nothing, and Bi's in Bi₂Se₃ by over half."], "caution": "Some of these results are doubtful; see the notes after them.", "values": {"sites": {"Nb1": {"Vzz_1e21_V_per_m2": -11.6, "asymmetry": 0.2, "Vzz_axis": "along b", "isotope": "93Nb", "quadrupole_coupling_size_MHz": 89.9, "highest_NQR_line_MHz": 14.9}, "Nb2": {"Vzz_1e21_V_per_m2": -8.63, "asymmetry": 0.01, "Vzz_axis": "along a", "isotope": "93Nb", "quadrupole_coupling_size_MHz": 66.8, "highest_NQR_line_MHz": 11.1}, "Nb3": {"Vzz_1e21_V_per_m2": -5.6, "asymmetry": 0.26, "Vzz_axis": "along c", "isotope": "93Nb", "quadrupole_coupling_size_MHz": 43.3, "highest_NQR_line_MHz": 7.19}, "Te": {"Vzz_1e21_V_per_m2": -12.1, "asymmetry": 0.31}}}, "structure": {"cell": {"a": 4.589, "b": 13.768, "c": 3.513}, "sites": [["Nb", "2a", 0, 0, 0], ["Nb", "4i", 0, 0.3278, 0], ["Nb", "4j", 0, 0.1638, 0.5], ["Te", "2c", 0.5, 0, 0.5]], "relaxed_in": "r²SCAN", "starting_structure": "a calculated one from the Alexandria database"}, "ground_state": {"method": "r²SCAN", "program": "dft", "energy_above_hull_meV_per_atom": 75, "magnetic_order": "none"}, "notes_on_the_results": {"notes": ["By Löwdin's projections, Nb1's d orbitals hold 4.61 electrons, and dxy + dx²−y² − (dxz + dyz)/2 − dz² is −0.28, with z along the axis of Vzz; Nb2's d orbitals hold 4.34 electrons, and dxy + dx²−y² − (dxz + dyz)/2 − dz² is −0.18, with z along the axis of Vzz; Nb3's d orbitals hold 4.37 electrons, and dxy + dx²−y² − (dxz + dyz)/2 − dz² is −0.08, with z along the axis of Vzz. These counts move charge from anions to cations, so they compare only between sites with like neighbours, and to about 0.03 electron. A positive imbalance makes Vzz more positive, but uneven p orbitals, which aren't counted, often outweigh it.", "At Te, a coarser mesh of k-points may change the gradient by up to a quarter, or by 0.04 × 10²¹ V/m² where it is small."]}, "run_times": {"this_property": ["r²SCAN single point with electric field gradients (6 atoms, 3,600 k-points): 15 s on 16 vCPUs (AMD EPYC).", "r²SCAN single point with electric field gradients (6 atoms, 1,728 k-points): 29 s on 4 vCPUs (AMD EPYC).", "r²SCAN single point (6 atoms, 756 k-points): 19 s on 4 vCPUs (AMD EPYC).", "Together these used 7.2 vCPU-minutes."]}}